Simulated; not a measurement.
{"formula": "Ba6Gd2W3O18", "space_group": "R-3m", "property": "electric field gradients and quadrupole couplings", "method": {"name": "r²SCAN", "program": "dft", "known_error": "In our tests on 74 crystals, none a known magnet or with a U, 83 quadrupole couplings lay typically 10% from the measured ones, but small ones can be far off, and in four salts with nearly degenerate d orbitals Fe's Mössbauer splittings were mostly 1.6 to 3 times too large."}, "notes": ["The gradients are for atoms at rest. Vzz is the tensor's principal value of largest size. A coupling is the size of eQVzz/h, for the isotope's tabulated quadrupole moment Q (Stone, IAEA, INDC(NDS)-0833, 2021). A site's number counts its element's sites in the structure's order.", "Spin–orbit coupling is left out, which can move the gradients at and beside Gd and W. In our tests it moved some heavy elements' by next to nothing, and Bi's in Bi₂Se₃ by over half.", "The gradient at Gd is less sure than the known error says: in our tests on three metals, Gd's was 0.4 to 1.6 times the measured one.", "We haven't compared a gradient at W1 and W2 with measurement, so the known error doesn't cover it.", "The gradients are those of the magnetic state, whose order, uneven filling of the orbitals or slight distortion can give a site a gradient or an asymmetry that the structure's symmetry forbids. Where it makes a site's atoms differ, the largest is given. An NQR line leaves out the hyperfine field of that order, which would split it.", "The remaining notes are on the crystal's structure and ground state.", "In a wide-gap oxide of Ti, V, Nb, Ta, Mo or W, the gap in r²SCAN is typically 0 to 15% below the measured edge of absorption, by our tests.", "r²SCAN can choose the wrong magnetic order, or give one to a crystal that really has none."], "caution": "The crystal's structure or ground state is in some doubt; see the notes after the results.", "values": {"sites": {"Ba1": {"Vzz_1e21_V_per_m2": -0.111, "asymmetry": 0.0, "isotope": "137Ba", "quadrupole_coupling_size_MHz": 0.632, "highest_NQR_line_MHz": 0.316}, "Ba2": {"Vzz_1e21_V_per_m2": 0.37, "asymmetry": 0.0, "isotope": "137Ba", "quadrupole_coupling_size_MHz": 2.14, "highest_NQR_line_MHz": 1.07}, "Ba3": {"Vzz_1e21_V_per_m2": -3.81, "asymmetry": 0.0, "isotope": "137Ba", "quadrupole_coupling_size_MHz": 21.7, "highest_NQR_line_MHz": 10.9}, "Gd": {"Vzz_1e21_V_per_m2": 1.33, "asymmetry": 0.0, "isotope": "155Gd", "quadrupole_coupling_size_MHz": 40.9, "highest_NQR_line_MHz": 20.5}, "W1": {"Vzz_1e21_V_per_m2": 2.25, "asymmetry": 0.0}, "W2": {"Vzz_1e21_V_per_m2": 12.0, "asymmetry": 0.0}, "O1": {"Vzz_1e21_V_per_m2": 1.38, "asymmetry": 0.22, "Vzz_axis": "along its bonds to Gd and W", "isotope": "17O", "quadrupole_coupling_size_MHz": 0.854, "highest_NQR_line_MHz": 0.254}, "O2": {"Vzz_1e21_V_per_m2": 0.198, "asymmetry": 0.65, "Vzz_axis": "at 15° to its shortest bond (to W)", "isotope": "17O", "quadrupole_coupling_size_MHz": 0.123, "highest_NQR_line_MHz": 0.034}, "O3": {"Vzz_1e21_V_per_m2": -1.86, "asymmetry": 0.01, "Vzz_axis": "at 50° to its shortest bond (to W)", "isotope": "17O", "quadrupole_coupling_size_MHz": 1.15, "highest_NQR_line_MHz": 0.346}}}, "structure": {"cell": {"a": 5.922, "c": 43.114}, "sites": [["Ba", "6c", 0, 0, 0.0889], ["Ba", "6c", 0, 0, 0.1869], ["Ba", "6c", 0, 0, 0.364], ["Gd", "6c", 0, 0, 0.2749], ["W", "3a", 0, 0, 0], ["W", "6c", 0, 0, 0.4496], ["O", "18h", 0.1516, 0.8484, 0.4192], ["O", "18h", 0.1537, 0.8463, 0.9745], ["O", "18h", 0.1578, 0.8422, 0.5299]], "relaxed_in": "r²SCAN", "starting_structure": "a guess, made by putting other elements into another crystal's structure, and relaxing or resizing it with learned potentials"}, "ground_state": {"method": "r²SCAN", "program": "dft", "energy_above_hull_meV_per_atom": 0, "magnetic_order": "ferromagnetic", "kind_of_order_is_decided_in_this_method": false}, "notes_on_the_results": {"notes": ["By Löwdin's projections, O1's p orbital along the axis of Vzz holds 1.62 electrons, and the two across it 1.68 each on average; O2's p orbital along the axis of Vzz holds 1.63 electrons, and the two across it 1.66 each on average; O3's p orbital along the axis of Vzz holds 1.65 electrons, and the two across it 1.61 each on average. These counts move charge from anions to cations, so they compare only between sites with like neighbours, and to about 0.03 electron. In our tests an imbalance of under 0.2 electron followed the gradient poorly.", "The remaining notes are on the crystal's structure and ground state.", "The magnetic order is undecided, since the lowest states are too close to rank with confidence.", "The gap depends on the order: in r²SCAN and on the same k-points, another state, with opposed spins and no net moment, has a gap that is 0.08 eV wider."]}, "run_times": {"this_property": ["r²SCAN single point with electric field gradients (29 atoms, 100 k-points, spin-polarised): 78 s on 16 vCPUs (Intel Xeon).", "r²SCAN single point (29 atoms, 100 k-points, spin-polarised): 77 s on 16 vCPUs (Intel Xeon).", "Together these used 41 vCPU-minutes."]}}